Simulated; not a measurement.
{"series": "Wet etching of Si(NH₂)₃–NHSiH₃, with 3 further water molecules", "what_changes": "the etchant", "about": "These values are gathered from the members' own records, and the series may have further members that aren't given here. A pair of members is compared in the methods that have both. The methods disagree on it if two put it in opposite orders, each by more than any stated margin, and it's otherwise too close to tell if one is within that margin. Signs are counted likewise. A percentage is null where the mean size is within the margin. Agreement between methods doesn't show that they're right.", "quantities": [{"quantity": "the free-energy barrier at 25 °C, in kJ/mol, as the largest rise from the separate reactants, their complex or an intermediate", "methods_and_checks": ["Each cluster is a free molecule, whose name gives the bond that breaks after a dash, or as atoms 1 and 2 of its SMILES, and one step's rate isn't a film's etch rate. The functionals' values are def2-TZVPD single points by PySCF 2.15.1, in SMD water unless another continuum is named, on B3LYP-D4's structures, which a learned potential proposed, and with B3LYP-D4's vibrations. Any CCSD(T) is Psi4 1.11's DLPNO, with MP2's correction to the basis limit and ωB97M-V's solvation. The separate reactants are the cluster alone, and the etchant with its waters, each at 1 mol/L but for water, which is pure. Every method's barrier is along the path whose top is the lowest found by ωB97M-V, though it may start from a minimum beside that path, and every method's highest free energy is on that same path, which needn't be the lowest by the other methods. These calculations missed their check against measurements. ωB97M-V's barriers are 13 kJ/mol (17%) off on average for molecules in water, and order 49 of 53 clearly different pairs rightly, but its differences are about as far off as the measured ones are large. Against films' etch rates it's 27 kJ/mol (30%) off for Si, Ge and their compounds, and 44 (54%) too low for metals' oxides. It orders only 24 of 35 clear pairs of films rightly, and wrongly makes nitride faster than silica in dilute HF, and Ge slower than Si in H₂O₂.", {"for": ["OH⁻", "H₃O⁺ (hydrolysis)", "water, helped by HF", "water, helped by F⁻", "water, helped by H₃PO₄", "water, helped by H₂PO₄⁻", "water, helped by H₂SO₄", "water, helped by NH₃", "water, helped by NH₄⁺", "water, helped by ethylenediamine", "OH⁻ with N(CH₃)₄⁺", "water, helped by acetic acid"], "about": "Water's own path also runs in such a bath, so a barrier above water's doesn't mean that this etchant slows the step."}, {"for": ["two HF", "HF with H₃O⁺", "F⁻ with NH₄⁺", "HF₂⁻ with NH₄⁺", "HF with HCl", "HF with acetic acid", "HF with H₃PO₄", "H₃PO₄ with H₃O⁺", "H₂SO₄", "water, helped by H₂SO₄", "OH⁻ with N(CH₃)₄⁺"], "about": "The etchant's parts start together, and the cost of bringing them together from a dilute bath is left out."}]}, {"quantity": "the path's highest free energy above the separate reactants at 25 °C, in kJ/mol", "methods_and_checks": ["Each cluster is a free molecule, whose name gives the bond that breaks after a dash, or as atoms 1 and 2 of its SMILES, and one step's rate isn't a film's etch rate. The functionals' values are def2-TZVPD single points by PySCF 2.15.1, in SMD water unless another continuum is named, on B3LYP-D4's structures, which a learned potential proposed, and with B3LYP-D4's vibrations. Any CCSD(T) is Psi4 1.11's DLPNO, with MP2's correction to the basis limit and ωB97M-V's solvation. The separate reactants are the cluster alone, and the etchant with its waters, each at 1 mol/L but for water, which is pure. Every method's barrier is along the path whose top is the lowest found by ωB97M-V, though it may start from a minimum beside that path, and every method's highest free energy is on that same path, which needn't be the lowest by the other methods. These calculations missed their check against measurements. ωB97M-V's barriers are 13 kJ/mol (17%) off on average for molecules in water, and order 49 of 53 clearly different pairs rightly, but its differences are about as far off as the measured ones are large. Against films' etch rates it's 27 kJ/mol (30%) off for Si, Ge and their compounds, and 44 (54%) too low for metals' oxides. It orders only 24 of 35 clear pairs of films rightly, and wrongly makes nitride faster than silica in dilute HF, and Ge slower than Si in H₂O₂.", {"for": ["OH⁻", "H₃O⁺ (hydrolysis)", "water, helped by HF", "water, helped by F⁻", "water, helped by H₃PO₄", "water, helped by H₂PO₄⁻", "water, helped by H₂SO₄", "water, helped by NH₃", "water, helped by NH₄⁺", "water, helped by ethylenediamine", "OH⁻ with N(CH₃)₄⁺", "water, helped by acetic acid"], "about": "Water's own path also runs in such a bath, so a barrier above water's doesn't mean that this etchant slows the step."}, {"for": ["two HF", "HF with H₃O⁺", "F⁻ with NH₄⁺", "HF₂⁻ with NH₄⁺", "HF with HCl", "HF with acetic acid", "HF with H₃PO₄", "H₃PO₄ with H₃O⁺", "H₂SO₄", "water, helped by H₂SO₄", "OH⁻ with N(CH₃)₄⁺"], "about": "The etchant's parts start together, and the cost of bringing them together from a dilute bath is left out."}], "members": [{"member": "water", "ωB97M-V": 77.1, "PBE0-D3(BJ)": 71.1, "LC-ωPBE-D3(BJ)": 73.9, "CCSD(T)": 85.9, "ωB97M-V in C-PCM": 80.5}, {"member": "OH⁻", "ωB97M-V": 66.9, "PBE0-D3(BJ)": 67.7, "r²SCAN-D4": 61.2, "LC-ωPBE-D3(BJ)": 69.7, "CCSD(T)": 69.2, "ωB97M-V in C-PCM": 77.7}, {"member": "H₃O⁺ (hydrolysis)", "ωB97M-V": 1.2, "PBE0-D3(BJ)": -4.2, "r²SCAN-D4": -4.4, "LC-ωPBE-D3(BJ)": -4.1, "CCSD(T)": 5.3, "ωB97M-V in C-PCM": 1.7}, {"member": "HF", "ωB97M-V": 12.2, "PBE0-D3(BJ)": 12.6, "r²SCAN-D4": 5.3, "LC-ωPBE-D3(BJ)": 8.5, "CCSD(T)": 17.4, "ωB97M-V in C-PCM": 23.1}, {"member": "F⁻", "ωB97M-V": 85.3, "PBE0-D3(BJ)": 85.6, "r²SCAN-D4": 77.5, "LC-ωPBE-D3(BJ)": 93.7, "CCSD(T)": 92.0, "ωB97M-V in C-PCM": 94.1}, {"member": "HF₂⁻", "ωB97M-V": 50.3, "PBE0-D3(BJ)": 42.3, "r²SCAN-D4": 31.2, "LC-ωPBE-D3(BJ)": 47.6, "CCSD(T)": 58.0, "ωB97M-V in C-PCM": 62.1}, {"member": "two HF", "PBE0-D3(BJ)": 9.8, "r²SCAN-D4": 5.8, "LC-ωPBE-D3(BJ)": 5.8, "ωB97M-V in C-PCM": 11.4}, {"member": "HF with H₃O⁺", "ωB97M-V": -27.4, "PBE0-D3(BJ)": -22.6, "r²SCAN-D4": -25.5, "LC-ωPBE-D3(BJ)": -26.1, "CCSD(T)": -23.8, "ωB97M-V in C-PCM": -28.6}, {"member": "F⁻ with NH₄⁺", "ωB97M-V": 68.6, "PBE0-D3(BJ)": 61.0, "r²SCAN-D4": 58.1, "LC-ωPBE-D3(BJ)": 71.9, "ωB97M-V in C-PCM": 66.1}, {"member": "HF₂⁻ with NH₄⁺", "ωB97M-V": 16.3, "PBE0-D3(BJ)": 20.9, "r²SCAN-D4": 10.3, "LC-ωPBE-D3(BJ)": 16.5, "ωB97M-V in C-PCM": 36.0}, {"member": "HF with HCl", "ωB97M-V": -29.2, "PBE0-D3(BJ)": -21.7, "r²SCAN-D4": -23.4, "LC-ωPBE-D3(BJ)": -29.0}, {"member": "HF with acetic acid", "ωB97M-V": -1.7, "PBE0-D3(BJ)": 1.8, "r²SCAN-D4": -3.8, "LC-ωPBE-D3(BJ)": -2.9, "ωB97M-V in C-PCM": 14.1}, {"member": "HF with H₃PO₄", "ωB97M-V": 5.8, "PBE0-D3(BJ)": 3.6, "r²SCAN-D4": -1.4, "LC-ωPBE-D3(BJ)": 2.2, "ωB97M-V in C-PCM": 26.4}, {"member": "water, helped by HF", "ωB97M-V": 26.1, "PBE0-D3(BJ)": 25.7, "r²SCAN-D4": 20.5, "LC-ωPBE-D3(BJ)": 24.4, "ωB97M-V in C-PCM": 34.3}, {"member": "water, helped by F⁻", "ωB97M-V": 106.4, "PBE0-D3(BJ)": 92.9, "r²SCAN-D4": 85.1, "LC-ωPBE-D3(BJ)": 101.1, "ωB97M-V in C-PCM": 107.9}, {"member": "H₃PO₄", "ωB97M-V": 7.8, "PBE0-D3(BJ)": 4.6, "r²SCAN-D4": 4.5, "LC-ωPBE-D3(BJ)": 4.6, "CCSD(T)": 16.0, "ωB97M-V in C-PCM": 18.1}, {"member": "H₂PO₄⁻", "ωB97M-V": 29.6, "PBE0-D3(BJ)": 28.6, "r²SCAN-D4": 25.6, "LC-ωPBE-D3(BJ)": 24.2}, {"member": "H₃PO₄ with H₃O⁺", "ωB97M-V": -17.9, "PBE0-D3(BJ)": -22.7, "r²SCAN-D4": -18.6, "LC-ωPBE-D3(BJ)": -21.6, "ωB97M-V in C-PCM": -12.3}, {"member": "water, helped by H₃PO₄", "ωB97M-V": 5.1, "PBE0-D3(BJ)": 2.6, "r²SCAN-D4": 1.7, "LC-ωPBE-D3(BJ)": -1.5, "ωB97M-V in C-PCM": 17.1}, {"member": "water, helped by H₂PO₄⁻", "ωB97M-V": 35.8, "PBE0-D3(BJ)": 29.9, "r²SCAN-D4": 28.6, "LC-ωPBE-D3(BJ)": 28.3, "ωB97M-V in C-PCM": 55.9}, {"member": "H₂SO₄", "ωB97M-V": -33.8, "PBE0-D3(BJ)": -38.0, "r²SCAN-D4": -34.5, "LC-ωPBE-D3(BJ)": -41.5, "ωB97M-V in C-PCM": -33.8}, {"member": "water, helped by H₂SO₄", "ωB97M-V": -32.2, "PBE0-D3(BJ)": -30.9, "r²SCAN-D4": -29.7, "LC-ωPBE-D3(BJ)": -37.7, "ωB97M-V in C-PCM": -30.5}, {"member": "NH₃", "ωB97M-V": 109.7, "PBE0-D3(BJ)": 98.1, "r²SCAN-D4": 94.2, "LC-ωPBE-D3(BJ)": 102.3, "ωB97M-V in C-PCM": 127.5}, {"member": "water, helped by NH₃", "ωB97M-V": 69.9, "PBE0-D3(BJ)": 57.1, "r²SCAN-D4": 50.4, "LC-ωPBE-D3(BJ)": 65.6, "ωB97M-V in C-PCM": 88.0}, {"member": "water, helped by NH₄⁺", "ωB97M-V": 50.4, "PBE0-D3(BJ)": 45.6, "r²SCAN-D4": 39.8, "LC-ωPBE-D3(BJ)": 51.2, "ωB97M-V in C-PCM": 54.9}, {"member": "water, helped by ethylenediamine", "ωB97M-V": 65.8, "LC-ωPBE-D3(BJ)": 65.5, "ωB97M-V in C-PCM": 79.6}, {"member": "OH⁻ with N(CH₃)₄⁺", "ωB97M-V": 71.6, "PBE0-D3(BJ)": 71.4, "r²SCAN-D4": 69.3, "LC-ωPBE-D3(BJ)": 74.4, "ωB97M-V in C-PCM": 81.2}, {"member": "NH₂O⁻", "ωB97M-V": 68.1, "PBE0-D3(BJ)": 67.4, "r²SCAN-D4": 63.0, "LC-ωPBE-D3(BJ)": 71.2, "ωB97M-V in C-PCM": 80.8}, {"member": "NH₂OH, by its O", "ωB97M-V": 71.0, "PBE0-D3(BJ)": 63.6, "r²SCAN-D4": 57.5, "LC-ωPBE-D3(BJ)": 66.6, "ωB97M-V in C-PCM": 88.1}, {"member": "HO₂⁻, keeping its O–O bond", "ωB97M-V": 76.1, "PBE0-D3(BJ)": 68.5, "r²SCAN-D4": 59.8, "LC-ωPBE-D3(BJ)": 76.0, "ωB97M-V in C-PCM": 81.2}, {"member": "H₂O₂, keeping its O–O bond", "ωB97M-V": 54.5, "PBE0-D3(BJ)": 51.7, "r²SCAN-D4": 44.1, "LC-ωPBE-D3(BJ)": 53.6, "ωB97M-V in C-PCM": 62.3}, {"member": "water, helped by acetic acid", "ωB97M-V": 31.6, "PBE0-D3(BJ)": 26.6, "r²SCAN-D4": 25.2, "LC-ωPBE-D3(BJ)": 28.2, "ωB97M-V in C-PCM": 48.5}]}, {"quantity": "the free energy of the whole reaction with the neutral reagent, between separate molecules with no explicit water at 25 °C, in kJ/mol", "methods_and_checks": ["Each cluster is a free molecule, whose name gives the bond that breaks after a dash, or as atoms 1 and 2 of its SMILES, and one step's rate isn't a film's etch rate. The functionals' values are def2-TZVPD single points by PySCF 2.15.1, in SMD water unless another continuum is named, on B3LYP-D4's structures, which a learned potential proposed, and with B3LYP-D4's vibrations. Any CCSD(T) is Psi4 1.11's DLPNO, with MP2's correction to the basis limit and ωB97M-V's solvation. The separate reactants are the cluster alone, and the etchant with its waters, each at 1 mol/L but for water, which is pure.", "Against eight measured equilibria, ωB97M-V's net reactions are 28 kJ/mol (109%) too favourable for the four in which HF replaces a borate's OH, and 6 (47%) off on average for the rest.", {"for": ["HF"], "about": "Against the NBS tables (Wagman et al., J. Phys. Chem. Ref. Data 11, Suppl. 2, 1982), ωB97M-V in SMD hydrates a lone HF 14 kJ/mol (43%) too weakly, and a water 4 kJ/mol (16%) too strongly, which by itself makes the side with HF too high."}], "members": [{"member": "water", "ωB97M-V": -40.0, "PBE0-D3(BJ)": -36.6, "r²SCAN-D4": -42.0, "LC-ωPBE-D3(BJ)": -35.9, "CCSD(T)": -38.2, "ωB97M-V in C-PCM": -43.5}, {"member": "HF", "ωB97M-V": -86.1, "PBE0-D3(BJ)": -81.1, "r²SCAN-D4": -89.2, "LC-ωPBE-D3(BJ)": -81.9, "CCSD(T)": -83.0, "ωB97M-V in C-PCM": -86.6}, {"member": "H₃PO₄", "note": "The form of N[Si](N)(N)OP(=O)(O)O that is used has NH₃(Si) and O(P) in place of the named form's NH₂(Si) and OH(P), since none was found that is clearly lower by ωB97M-V.", "ωB97M-V": -74.6, "PBE0-D3(BJ)": -76.4, "r²SCAN-D4": -79.8, "LC-ωPBE-D3(BJ)": -78.6, "CCSD(T)": -73.0, "ωB97M-V in C-PCM": -64.8}, {"member": "H₂SO₄", "note": "The form of N[Si](N)(N)OS(=O)(=O)O that is used has NH₃(Si) and O(S) in place of the named form's NH₂(Si) and OH(S), since none was found that is clearly lower by ωB97M-V.", "ωB97M-V": -118.3, "PBE0-D3(BJ)": -118.1, "r²SCAN-D4": -121.5, "LC-ωPBE-D3(BJ)": -122.7, "CCSD(T)": -116.5, "ωB97M-V in C-PCM": -108.8}, {"member": "HCl", "ωB97M-V": -45.1, "PBE0-D3(BJ)": -47.6, "r²SCAN-D4": -47.2, "LC-ωPBE-D3(BJ)": -43.2, "CCSD(T)": -42.3, "ωB97M-V in C-PCM": -42.7}, {"member": "NH₃", "ωB97M-V": 11.3, "PBE0-D3(BJ)": 12.2, "r²SCAN-D4": 11.6, "LC-ωPBE-D3(BJ)": 12.8, "CCSD(T)": 12.3, "ωB97M-V in C-PCM": 11.4}, {"member": "NH₂OH, by its O", "ωB97M-V": -27.7, "PBE0-D3(BJ)": -22.9, "r²SCAN-D4": -29.2, "LC-ωPBE-D3(BJ)": -22.6, "CCSD(T)": -26.0, "ωB97M-V in C-PCM": -28.1}, {"member": "H₂O₂, keeping its O–O bond", "ωB97M-V": -26.0, "PBE0-D3(BJ)": -21.9, "r²SCAN-D4": -31.1, "LC-ωPBE-D3(BJ)": -20.0, "CCSD(T)": -24.3, "ωB97M-V in C-PCM": -28.7}, {"member": "acetic acid", "ωB97M-V": -27.1, "PBE0-D3(BJ)": -22.9, "r²SCAN-D4": -27.8, "LC-ωPBE-D3(BJ)": -24.1, "CCSD(T)": -24.4, "ωB97M-V in C-PCM": -28.7}], "agreement": {"margin": 4.0, "all methods": {"on_each_member's_sign": {"agree": 9, "disagree": 0}, "on_each_pair's_order": {"agree": 31, "disagree": 0, "too_close_to_tell": 5}}, "PBE0-D3(BJ) against ωB97M-V": {"on_each_member's_sign": {"agree": 9, "disagree": 0}, "on_each_pair's_order": {"agree": 33, "disagree": 0, "too_close_to_tell": 3}, "mean_difference": 2.03, "mean_absolute_difference_as_percent_of_the_mean_size": 5.9, "mean_absolute_difference_in_changes_between_members_as_percent_of_their_mean_size": 7.5}, "r²SCAN-D4 against ωB97M-V": {"on_each_member's_sign": {"agree": 9, "disagree": 0}, "on_each_pair's_order": {"agree": 33, "disagree": 0, "too_close_to_tell": 3}, "mean_difference": -2.51, "mean_absolute_difference_as_percent_of_the_mean_size": 5.1, "mean_absolute_difference_in_changes_between_members_as_percent_of_their_mean_size": 4.9}, "LC-ωPBE-D3(BJ) against ωB97M-V": {"on_each_member's_sign": {"agree": 9, "disagree": 0}, "on_each_pair's_order": {"agree": 32, "disagree": 0, "too_close_to_tell": 4}, "mean_difference": 1.93, "mean_absolute_difference_as_percent_of_the_mean_size": 7.5, "mean_absolute_difference_in_changes_between_members_as_percent_of_their_mean_size": 9.4}, "CCSD(T) against ωB97M-V": {"on_each_member's_sign": {"agree": 9, "disagree": 0}, "on_each_pair's_order": {"agree": 33, "disagree": 0, "too_close_to_tell": 3}, "mean_difference": 2.02, "mean_absolute_difference_as_percent_of_the_mean_size": 4.0, "mean_absolute_difference_in_changes_between_members_as_percent_of_their_mean_size": 1.7}, "ωB97M-V in C-PCM against ωB97M-V": {"on_each_member's_sign": {"agree": 9, "disagree": 0}, "on_each_pair's_order": {"agree": 32, "disagree": 0, "too_close_to_tell": 4}, "mean_difference": 1.46, "mean_absolute_difference_as_percent_of_the_mean_size": 6.7, "mean_absolute_difference_in_changes_between_members_as_percent_of_their_mean_size": 12.1}}}]}